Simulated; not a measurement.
{"formula": "BaCrO4", "space_group": "Pnma", "property": "relaxed structure and ground state", "method": {"name": "vdW-DF-cx", "program": "VASP 6.6.1", "in_general": "The crystal is relaxed with density functional theory in VASP, a plane-wave PAW code, using vdW-DF-cx, a nonlocal van der Waals functional, with spin. DFT starts from a learned potential's guess (PET-MAD or PET-OMat) where that lies near the starting structure, and from the starting structure too where the guess goes far. A few collinear magnetic orders are tried wherever a moment survives, and the relaxation keeps the starting symmetry unless such an order lowers it. All this is at 0 K, for perfectly ordered crystals, without zero-point energy, spin–orbit coupling or a Hubbard U. VASP gives the energies, forces and stresses, and our own optimiser moves the atoms and the cell, with the stress corrected for the finite cutoff."}, "structure": {"cell": {"a": 9.05, "b": 5.496, "c": 7.285}, "sites": [["Ba", "4c", 0.1826, 0.25, 0.1572], ["Cr", "4c", 0.0598, 0.25, 0.6935], ["O", "4c", 0.1885, 0.25, 0.5348], ["O", "4c", 0.392, 0.25, 0.8911], ["O", "8d", 0.0818, 0.0068, 0.8242]], "relaxed_in": "vdW-DF-cx", "starting_structure": "a calculated one from the Materials Project", "before_relaxation": {"space_group": "Pnma", "cell": {"a": 9.153, "b": 5.537, "c": 7.364}, "sites": [["Ba", "4c", 0.1839, 0.25, 0.1549], ["Cr", "4c", 0.0573, 0.25, 0.6943], ["O", "4c", 0.1804, 0.25, 0.5324], ["O", "4c", 0.3895, 0.25, 0.8832], ["O", "8d", 0.0817, 0.0083, 0.8226]]}}, "values": {"volume_Å3_per_atom": 15.1, "density_g_per_cm3": 4.64, "formation_energy_eV_per_atom": -2.539, "band_gap_eV": 2.88, "least_direct_gap_eV": 2.9, "magnetic_order": "none"}, "notes_on_the_results": {"notes": ["Relaxed BaCrO₄: space group Pnma, 24 atoms in the primitive cell, 15.10 Å³ per atom, 4.64 g/cm³", "Neighbours: Ba has 12 O at 2.71 to 3.30 Å. Cr has 4 O (2 at 1.64 and 2 at 1.65 Å) [CrO₄ tetrahedron]. O1 has 1 Cr at 1.64 Å and 3 Ba (1 at 2.75 and 2 at 3.12 Å). O2 has 1 Cr at 1.64 Å and 3 Ba (1 at 2.71 and 2 at 3.30 Å). O3 has 1 Cr at 1.65 Å and 3 Ba (1 at 2.78, 1 at 2.83 and 1 at 2.92 Å). The shortest Ba–Cr distance is 3.56 Å.", "Formation energy: −2.539 eV per atom, from bcc Ba (space group Im-3m), antiferromagnetic bcc Cr (space group Im-3m) and O₂ molecules.", "Magnetism: no moments survive from a start with parallel spins.", "Band gap (vdW-DF-cx): 2.88 eV, indirect, from the zone-boundary point k = (0.5, 0, 0.5) to Γ. The least direct gap is 2.90 eV, at Γ. Here k is in the reciprocal axes of the conventional cell."]}, "run_times": {"this_calculation": ["VASP, vdW-DF-cx single point, 2 runs (24 atoms): 1.8 min (18 k-points, spin-polarised, light settings) and 3.2 min (60 k-points) on 32 vCPUs (AMD EPYC).", "The learned potential PET-OMat, finite-difference Hessian to precondition DFT's relaxation (24 atoms): 8 s on 4 vCPUs (AMD EPYC).", "VASP, vdW-DF-cx relaxation (24 atoms, 18 k-points, 4 steps): 6.4 min on 32 vCPUs (AMD EPYC).", "VASP, vdW-DF-cx single point with band energies (24 atoms, 24 k-points, bands at 85 k-points): 8.4 min on 32 vCPUs (AMD EPYC).", "Together these used 11 vCPU-hours."]}}